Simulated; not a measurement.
{"title": "Sn in place of Ga, by its depth in GaSb(110)", "sort": "surface segregation", "process": "epitaxy on GaSb from the vapour, or its doping, pretreatment or contamination", "equation": "Sn (deep) + Ga (shallow) → Sn (shallow) + Ga (deep)", "surface": "GaSb(110): unreconstructed, and the face of cleavage rather than the usual one of growth. It is clean.", "series": [{"series": "surface segregation, as the dopant changes (its sublattice: cation sites; crystal: GaSb; face: (110); cover: none)", "what_changes": "the dopant", "here": "Sn"}, {"series": "surface segregation, as the crystal changes (dopant: Sn; its sublattice: cation sites; face: (110); cover: none)", "what_changes": "the crystal", "here": "GaSb"}], "method": {"slab": "The slab has 9 atomic layers, and was built at the bulk's r²SCAN+rVV10 lattice constants. Its lowest layer is held, as is the underside's ending of H. The top's reconstruction and cover were chosen, and weren't tested against others. The dopant was relaxed from the lattice's sites, and from those with four neighbours in the lattice also with one bond stretched. No other form, such as an interstitial, was searched for. For this record DFT relaxed all but the 24 held atoms of the slab's 120 (Ga₅₃SnSb₅₄H₁₂), in a periodic cell of 12.95 by 12.21 Å at 90° (1.58 nm²) that is 32.5 Å high.", "dft": "Plane-wave PAW DFT in our DFT code, with a cutoff of 510 eV (around which the plane waves fade out), a 2×2 mesh of k-points shifted from Γ by 0.5 and 0.5 of a step, Gaussian smearing of 0.02 eV and a dipole correction. Structures were converged on r²SCAN+rVV10's own forces, to 0.03 eV/Å unless a doubt says otherwise, by our optimiser, in which a learned potential only chooses the next point. Each energy is then a single point with a search for lower electronic states, magnetic ones included. The values in HSE06-D3(BJ), rev-vdW-DF2 and RPBE are such single points on r²SCAN+rVV10's structures, and not those methods' own minima or saddles. RPBE has no dispersion term, so can put a state that dispersion binds, as it does a large adsorbed molecule, far too high. The values on a finer k-mesh are single points on the same structures.", "search": "Each slab was relaxed by DFT from the built lattice, with no search for rebuilt forms, so a lower form may exist."}, "known_errors": ["This sort of step missed our check against measurements. Against 6 measured segregation enthalpies on Si(001) and Ge(001), r²SCAN+rVV10 was off by 0.29 eV on average (53% of their mean size), and too low in 4. On the same structures the error was 0.30 eV (53%) in HSE06-D3(BJ), 0.26 eV (47%) in rev-vdW-DF2, 0.28 eV (51%) in RPBE. Of 9 differences over 0.3 eV between those cases, r²SCAN+rVV10 had the right sign in 8, and was off by 0.39 eV (72%) on average. The references are all one laboratory's, from growth that may not have reached equilibrium, and no compound was checked.", "On our structures, mostly of non-metals, VASP's single points repeated 133 of r²SCAN+rVV10's barriers to 0.008 eV on average (1% of their mean size), and 159 reaction energies to 0.012 eV (1%). A finer k-mesh moved such values by under 0.01 eV on average (under 1%), and by 0.17 eV at most.", "Segregation energies can depend more on the k-mesh than that average, where the dopant gives a carrier. A dopant can also give its carrier to the surface's own states, and its energy then needn't have levelled off by the deep reference's layer.", "Energies are electronic ones, extrapolated to no smearing, with no zero-point, thermal or entropy terms and no spin–orbit coupling. They hold for this slab and coverage, and the slab's size wasn't varied for this case."], "values": [{"quantity": "segregation energy to the top atomic layer", "definition": "The neutral slab's energy with the Sn atom there, less that with it in the sixth atomic layer, so it's negative where the shallower site is favoured. There is one Sn atom to 158 Å² of the face, so neither state is the dilute bulk's.", "eV": {"r²SCAN+rVV10": -0.91, "HSE06-D3(BJ)": -1.03, "rev-vdW-DF2": -0.65, "RPBE": -0.66, "r²SCAN+rVV10 on a finer k-mesh": -0.83}, "agreement": "The slab's 3 methods with dispersion agree on the sign, and span 0.38 eV, or 42% of r²SCAN+rVV10's value. RPBE, without dispersion, has the same sign as r²SCAN+rVV10."}, {"quantity": "segregation energy to the second atomic layer", "definition": "As for the value before, at this site.", "eV": {"r²SCAN+rVV10": -0.33, "HSE06-D3(BJ)": -0.4, "rev-vdW-DF2": -0.16, "RPBE": -0.14, "r²SCAN+rVV10 on a finer k-mesh": -0.29}, "agreement": "The slab's 3 methods with dispersion agree on the sign, and span 0.24 eV, or 73% of r²SCAN+rVV10's value. RPBE, without dispersion, has the same sign as r²SCAN+rVV10."}, {"quantity": "segregation energy to the third atomic layer", "definition": "As for the value before, at this site.", "eV": {"r²SCAN+rVV10": -0.23, "HSE06-D3(BJ)": -0.3, "rev-vdW-DF2": -0.08, "RPBE": -0.04, "r²SCAN+rVV10 on a finer k-mesh": -0.17}, "agreement": "The slab's 3 methods with dispersion agree on the sign, and span 0.22 eV, or 96% of r²SCAN+rVV10's value. RPBE, without dispersion, has the same sign as r²SCAN+rVV10."}, {"quantity": "segregation energy to the fourth atomic layer", "definition": "As for the value before, at this site.", "eV": {"r²SCAN+rVV10": -0.12, "HSE06-D3(BJ)": -0.19, "rev-vdW-DF2": 0.03, "RPBE": 0.06, "r²SCAN+rVV10 on a finer k-mesh": -0.11}, "agreement": "The slab's 3 methods with dispersion lie on both sides of zero, and span 0.22 eV, or 183% of r²SCAN+rVV10's value. RPBE, without dispersion, has the opposite sign to r²SCAN+rVV10."}], "notes": ["HSE06-D3(BJ)'s values are less sure, since the program warned of the state “Sn in the second atomic layer”, the state “Sn in the fourth atomic layer” and the state “Sn in the sixth atomic layer” (gap may close)."], "states": {"about": "All of these are r²SCAN+rVV10's, unless a key names another method. An atom's number is its place in the cell, and a bonded neighbour is any atom within about 1.3 times the sum of the covalent radii, which at a saddle can be a mere contact. Atoms' moments are Hirshfeld's. A slab's gap and edges are those of the whole thin slab at its k-points, surface states and underside included, so they aren't the material's own. Those points omit Γ, so they can overstate even the slab's gap, and serve only to compare states. The dipole is the whole cell's, and is positive where its positive end is on top.", "each": [{"state": "Sn in the top atomic layer", "formula": "Ga₅₃SnSb₅₄H₁₂", "forms_relaxed_by_dft": 1, "bonded_neighbours_Å": {"Sn8": "Sb20 2.82, Sb5 2.84, Sb4 2.84"}, "bader_charges_e": {"Sn8": 0.28}, "moments_muB": {"cell": 1.0, "Sn8": 0.5}, "gap_eV": {"r²SCAN+rVV10": 0.65, "HSE06-D3(BJ)": 0.92}, "band_edges_from_the_vacuum_eV": {"r²SCAN+rVV10": {"highest_filled": -4.91, "lowest_empty": -4.26}, "HSE06-D3(BJ)": {"highest_filled": -5.02, "lowest_empty": -4.11}}, "dipole_e_Å": 0.0, "positions_Å": "Sb4 2.08 4.21 24.97; Sb5 6.55 4.21 24.97; Sn8 4.32 5.96 24.72; Sb20 4.32 7.57 22.40"}, {"state": "Sn in the second atomic layer", "formula": "Ga₅₃SnSb₅₄H₁₂", "forms_relaxed_by_dft": 2, "bonded_neighbours_Å": {"Sn16": "Sb4 2.82, Sb28 2.83, Sb14 2.84, Sb13 2.84"}, "bader_charges_e": {"Sn16": 0.34}, "moments_muB": {"cell": 1.0, "Ga7": 0.14, "Ga8": 0.14}, "gap_eV": {"r²SCAN+rVV10": 0.24, "HSE06-D3(BJ)": 0.35}, "band_edges_from_the_vacuum_eV": {"r²SCAN+rVV10": {"highest_filled": -4.06, "lowest_empty": -3.82}, "HSE06-D3(BJ)": {"highest_filled": -3.98, "lowest_empty": -3.62}}, "dipole_e_Å": -0.01, "positions_Å": "Sb4 2.16 4.44 25.14; Sb13 -0.10 1.37 22.50; Sb14 4.42 1.36 22.50; Sn16 2.16 3.07 22.68; Sb28 2.16 4.57 20.28"}, {"state": "Sn in the third atomic layer", "formula": "Ga₅₃SnSb₅₄H₁₂", "forms_relaxed_by_dft": 2, "bonded_neighbours_Å": {"Sn32": "Sb29 2.81, Sb28 2.81, Sb20 2.82, Sb44 2.83"}, "bader_charges_e": {"Sn32": 0.35}, "moments_muB": {"cell": 1.0, "Ga8": 0.18}, "gap_eV": {"r²SCAN+rVV10": 0.22, "HSE06-D3(BJ)": 0.33}, "band_edges_from_the_vacuum_eV": {"r²SCAN+rVV10": {"highest_filled": -4.1, "lowest_empty": -3.87}, "HSE06-D3(BJ)": {"highest_filled": -4.01, "lowest_empty": -3.68}}, "dipole_e_Å": -0.12, "positions_Å": "Sb20 4.32 7.59 22.70; Sb28 2.05 4.36 20.44; Sb29 6.58 4.36 20.44; Sn32 4.32 6.03 20.36; Sb44 4.32 7.65 18.03"}, {"state": "Sn in the fourth atomic layer", "formula": "Ga₅₃SnSb₅₄H₁₂", "forms_relaxed_by_dft": 2, "bonded_neighbours_Å": {"Sn40": "Sb38 2.80, Sb37 2.80, Sb28 2.81, Sb52 2.82"}, "bader_charges_e": {"Sn40": 0.36}, "moments_muB": {"cell": 1.0}, "gap_eV": {"r²SCAN+rVV10": 0.15, "HSE06-D3(BJ)": 0.24}, "band_edges_from_the_vacuum_eV": {"r²SCAN+rVV10": {"highest_filled": -4.04, "lowest_empty": -3.88}, "HSE06-D3(BJ)": {"highest_filled": -3.94, "lowest_empty": -3.7}}, "dipole_e_Å": -0.25, "positions_Å": "Sb28 2.16 4.55 20.55; Sb37 -0.12 1.33 18.19; Sb38 4.44 1.33 18.19; Sn40 2.16 2.96 18.23; Sb52 2.16 4.57 15.91"}, {"state": "Sn in the sixth atomic layer", "formula": "Ga₅₃SnSb₅₄H₁₂", "forms_relaxed_by_dft": 2, "bonded_neighbours_Å": {"Sn64": "Sb62 2.82, Sb61 2.83, Sb52 2.83, Sb76 2.84"}, "bader_charges_e": {"Sn64": 0.36}, "moments_muB": {"cell": 1.0}, "gap_eV": {"r²SCAN+rVV10": 0.08, "HSE06-D3(BJ)": 0.12}, "band_edges_from_the_vacuum_eV": {"HSE06-D3(BJ)": {"highest_filled": -3.74, "lowest_empty": -3.62}}, "dipole_e_Å": -0.22, "positions_Å": "Sb52 2.16 4.57 16.23; Sb61 -0.13 1.31 13.91; Sb62 4.45 1.31 13.91; Sn64 2.16 2.96 13.90; Sb76 2.16 4.58 11.57"}]}, "run_times": ["r²SCAN+rVV10 relaxation in our DFT code, with the learned potential PET-MAD choosing the steps, 9 runs (120 atoms): 354 to 1,215 s each on 32 vCPUs (AMD EPYC, Intel Xeon).", "r²SCAN+rVV10 single point in our DFT code, with a search for lower electronic states, 9 runs (120 atoms): 172 to 387 s each on 32 vCPUs (AMD EPYC).", "rev-vdW-DF2 single point in our DFT code, with a search for lower electronic states, 5 runs (120 atoms): 185 to 387 s each on 32 vCPUs (AMD EPYC).", "RPBE single point in our DFT code, with a search for lower electronic states, 5 runs (120 atoms): 136 to 796 s each on 32 vCPUs (AMD EPYC, Intel Xeon).", "HSE06-D3(BJ) single point in our DFT code, with a search for lower electronic states, 5 runs (120 atoms): 41 to 46 s each on one H100.", "r²SCAN+rVV10 single point in our DFT code, with a search for lower electronic states, 5 runs (120 atoms): 703 to 1,084 s each on 60 vCPUs (AMD EPYC)."]}